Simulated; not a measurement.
{"formula": "SrAm2Ti2O7", "space_group": "I4/mmm", "property": "electric field gradients and quadrupole couplings", "method": {"name": "r²SCAN+U (U = 1.4 eV on Ti)", "program": "dft", "known_error": "In our tests on 74 crystals, none a known magnet or with a U, 83 quadrupole couplings lay typically 10% from the measured ones, but small ones can be far off, and in four salts with nearly degenerate d orbitals Fe's Mössbauer splittings were mostly 1.6 to 3 times too large."}, "notes": ["The gradients are for atoms at rest. Vzz is the tensor's principal value of largest size. A coupling is the size of eQVzz/h, for the isotope's tabulated quadrupole moment Q (Stone, IAEA, INDC(NDS)-0833, 2021). A site's number counts its element's sites in the structure's order.", "Spin–orbit coupling is left out, which can move the gradients at and beside Am. In our tests it moved some heavy elements' by next to nothing, and Bi's in Bi₂Se₃ by over half.", "The gradients are those of the magnetic state, whose order, uneven filling of the orbitals or slight distortion can give a site a gradient or an asymmetry that the structure's symmetry forbids. Where it makes a site's atoms differ, the largest is given. An NQR line leaves out the hyperfine field of that order, which would split it.", "The remaining notes are on the crystal's structure and ground state.", "Nearly all the compounds of Am from which the hull is built are copies of like elements' compounds, so a missing competing phase is likelier than usual.", "A partly filled 5f shell has several states in r²SCAN, and a calculation can end in one that is up to 0.1 eV per atom above the lowest, with another gap and another ranking of the magnetic orders. In our tests against measurement, r²SCAN bound trivalent americium too weakly, by about 0.8 eV for each Am atom, and tetravalent by 0.4. So it can make americium divalent where it really isn't.", "The ground state's moments on americium are the spins alone, without the orbital moments that spin–orbit coupling brings. In trivalent americium, the usual kind, the orbital moment cancels the spin, so americium may really have no moment.", "r²SCAN puts the filled 5f levels of americium too high and the empty ones too low, which can close a gap.", "r²SCAN+U can choose the wrong magnetic order, or give one to a crystal that really has none."], "caution": "Some of these results are doubtful; see the notes after them.", "structure": {"cell": {"a": 3.919, "c": 20.02}, "sites": [["Sr", "2a", 0, 0, 0], ["Am", "4e", 0, 0, 0.1833], ["Ti", "4e", 0, 0, 0.4009], ["O", "2b", 0, 0, 0.5], ["O", "4e", 0, 0, 0.302], ["O", "8g", 0, 0.5, 0.0991]], "relaxed_in": "r²SCAN+U (U = 1.4 eV on Ti)", "starting_structure": "a guess, made by putting other elements into another crystal's structure, with its cell estimated from like compounds, by learned potentials and a fit to DFT's volumes"}, "values": {"sites": {"Sr": {"Vzz_1e21_V_per_m2": 1.68, "asymmetry": 0.01, "isotope": "87Sr", "quadrupole_coupling_size_MHz": 12.4, "highest_NQR_line_MHz": 2.06}, "Am": {"Vzz_1e21_V_per_m2": null}, "Ti": {"Vzz_1e21_V_per_m2": 0.53, "asymmetry": 0.13, "Vzz_axis": "along c (towards a neighbouring O)", "isotope": "49Ti", "quadrupole_coupling_size_MHz": 3.16, "highest_NQR_line_MHz": 0.677}, "O1": {"Vzz_1e21_V_per_m2": 1.39, "asymmetry": 0.01, "isotope": "17O", "quadrupole_coupling_size_MHz": 0.862, "highest_NQR_line_MHz": 0.258}, "O2": {"Vzz_1e21_V_per_m2": -1.18, "asymmetry": 0.09, "isotope": "17O", "quadrupole_coupling_size_MHz": 0.731, "highest_NQR_line_MHz": 0.219}, "O3": {"Vzz_1e21_V_per_m2": -0.88, "asymmetry": 0.73, "isotope": "17O", "quadrupole_coupling_size_MHz": 0.547, "highest_NQR_line_MHz": 0.151}}}, "ground_state": {"method": "r²SCAN+U", "program": "dft", "energy_above_hull_meV_per_atom": 0, "magnetic_order": "antiferromagnetic"}, "notes_on_the_results": {"notes": ["In 10²¹ V/m², Vzz comes out as −33.4 (asymmetry 0.04) at Am. That isn't given as a value, since the f shell may be partly filled, and this calculation can't be relied on for which of its orbitals are filled.", "At Sr, O1, O2 and O3, a coarser mesh of k-points may change the gradient by up to a quarter, or by 0.04 × 10²¹ V/m² where it is small.", "The remaining notes are on the crystal's structure and ground state.", "The crystal comes out as a metal with its U, which suits insulators: a U favours moments, and an order of charges or orbitals that would open a gap can be missed.", "Spin–orbit coupling takes the ground state's density of states at the Fermi level from 0.14 to 0.35 per eV per atom."]}, "run_times": {"this_property": ["r²SCAN+U single point with electric field gradients, 2 runs (24 atoms, spin-polarised): 70 s (320 k-points) and 2.9 min (672 k-points) on 16 vCPUs (Intel Xeon)."]}}